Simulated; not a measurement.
{"formula": "Ca2InGa", "space_group": "Fm-3m", "property": "relaxed structure and formation energy", "method": {"name": "r²SCAN", "program": "dft", "known_error": "On alloys and other crystals with few anions or none in our tests, it missed measured formation enthalpies by 0.05 eV per atom and volumes by 1.5% on average. Its competing phases and elements may have used any of our builds. Put on one zero, their energies agreed within 0.13 meV per atom in nine of ten, but about one magnetic run in fifty ended in another state."}, "notes": ["A learned potential took the relaxation's first steps, and DFT finished it. No distortion of lower symmetry was looked for, except any that an order of spins or orbitals brings, so the crystal may be unstable against one.", "The hull is built from a list of measured and predicted phases of these elements, in the same method. Most of those were relaxed by a learned potential and then loosely by DFT, which in a few left the potential's cell as it was.", "The states at the Fermi level are averaged over about 0.1 eV.", "The formation energy is relative to fcc Ca, tetragonal In and α-Ga.", "Our list of phases has no other structure of this formula, so none was compared."], "values": {"formation_energy_eV_per_atom": -0.51, "energy_above_hull_meV_per_atom": 50, "cohesive_energy_eV_per_atom": 2.86, "band_gap_eV": 0.0, "states_at_fermi_level_per_eV_per_atom": 0.43, "unenhanced_sommerfeld_coefficient_mJ_per_K2_per_mol_of_atoms": 1.02, "density_g_per_cm3": 4.16, "volume_Å3_per_atom": 26.39, "magnetic_order": "none", "dimensions_of_bonding": 3, "is_polar": false, "nearest_neighbours_Å": {"Ca–Ga": 3.25, "Ca–In": 3.25}, "neighbours": {"Ca": "4 Ga at 3.25 Å, 4 In at 3.25 Å and 6 Ca at 3.75 Å", "In": "8 Ca at 3.25 Å [cube]", "Ga": "8 Ca at 3.25 Å [cube]"}, "shortest_distances_of_other_pairs_Å": {"In–Ga": 3.75}, "lowest_mixture_of_other_formulas": [{"formula": "CaGa", "space_group": "Cmcm", "share_of_atoms": 0.5, "formation_energy_eV_per_atom": -0.534, "structure_is_from": "the Materials Project"}, {"formula": "CaIn", "space_group": "I4/mmm", "share_of_atoms": 0.5, "formation_energy_eV_per_atom": -0.586, "structure_is_from": "the Materials Project"}], "energy_above_that_mixture_meV_per_atom": 50}, "structure": {"cell": {"a": 7.502}, "sites": [["Ca", "8c", 0.25, 0.25, 0.25], ["In", "4a", 0, 0, 0], ["Ga", "4b", 0.5, 0.5, 0.5]], "relaxed_in": "r²SCAN", "before_relaxation": {"source": "a calculated one from the Alexandria database", "space_group": "Fm-3m", "cell": {"a": 7.547}, "sites": [["Ca", "8c", 0.25, 0.25, 0.25], ["In", "4a", 0, 0, 0], ["Ga", "4b", 0.5, 0.5, 0.5]]}}, "notes_on_the_results": {"notes": ["The relaxed crystal is itself among the listed phases, one built by analogy with a form of Ca₂TlIn.", "No lower state came from starting with parallel or opposed spins."]}, "run_times": {"relaxation_and_ground_state": ["The learned potential PET-MAD, first guess at the structure, which DFT may not use (4 atoms): 12 s on 4 vCPUs (AMD EPYC).", "r²SCAN single point, 8 runs: from 5 s (4 atoms, 7×7×7 k-mesh, light settings) to 16 s (8 atoms, 256 k-points, spin-polarised, light settings) on 4 vCPUs (Intel Xeon), summing to 71 s.", "r²SCAN relaxation, 2 runs (4 atoms, 4 steps): 9 s (7×7×7 k-mesh) and 11 s (2,000 k-points) on 4 vCPUs (Intel Xeon).", "r²SCAN single point with band energies (4 atoms, 432 k-points, bands at 83 k-points): 10 s on 4 vCPUs (Intel Xeon).", "Together these used 7.5 vCPU-minutes."]}}